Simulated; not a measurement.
{"formula": "CoGaIO6", "space_group": "P-31c", "property": "band gap", "method": {"name": "HSE06, without phonons or spin–orbit coupling, but for the values that name the coupling", "program": "dft", "known_error": "In our tests on 44 magnetic insulators of 3d metals, HSE06 missed the measured gap, mostly an edge of absorption, by 0.7 eV on average, and was usually too wide."}, "notes": ["Excitations within a partly filled d shell can absorb light far below this gap.", "That is with the moments along c, and is only an estimate, since a magnet's band edges may be other states in the two methods.", "The remaining notes are on the crystal's structure and ground state.", "r²SCAN can choose the wrong magnetic order, or give one to a crystal that really has none."], "structure": {"cell": {"a": 5.022, "c": 8.902}, "sites": [["Co", "2b", 0, 0, 0], ["Ga", "2c", "1/3", "2/3", 0.25], ["I", "2d", "2/3", "1/3", 0.25], ["O", "12i", 0.0127, 0.3596, 0.6328]], "relaxed_in": "r²SCAN", "starting_structure": "a calculated one from the Alexandria database"}, "values": {"band_gap_eV": 3.05, "gap_type": "indirect", "valence_top_at": "M", "conduction_bottom_at": "Γ", "least_direct_gap_eV": 3.15, "least_direct_gap_at": "Γ", "band_gap_with_spin_orbit_eV": 3.05}, "ground_state": {"method": "r²SCAN", "program": "dft", "energy_above_hull_meV_per_atom": 86, "band_gap_eV": 1.25, "band_gap_with_spin_orbit_eV": 1.26, "magnetic_order": "antiferromagnetic"}, "notes_on_the_results": {"notes": ["Spin–orbit coupling doesn't change the gap in r²SCAN on this structure, and so is taken not to change HSE06's."]}, "run_times": {"this_property": ["HSE06 single point with band energies (18 atoms, 48 k-points, bands at 2 k-points, spin-polarised): 71 s on 16 vCPUs (Intel Xeon)."]}}